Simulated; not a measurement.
{"formula": "La2AgAu2", "space_group": "P4/mbm", "property": "orbital make-up of the electronic states", "method": {"name": "r²SCAN, with Löwdin's projections of the states", "program": "our DFT code", "known_error": "In our tests on 61 crystals, our DFT code and VASP agreed within 0.05 eV on a centre and 1 point on a share nine times in ten, but another choice of orbitals often changes a share by 10 to 60% of itself, and typically moves a centre by 0.1 eV, or by 0.3 for an early metal's d and 0.7 for a metal's p."}, "notes": ["Our DFT code projects the states on free atoms' orbitals, made orthogonal by Löwdin's method, and our own script averages over energy, so counts and shares are approximate.", "A shell's centre is the mean energy of the middle 80% of its filled states, over all its element's atoms, and its marks are the means around their 10% and 90% points. Its count includes its share of the bonds, so a formally empty shell has one too.", "Energies are from the Fermi level, and states are counted down to −12 eV, or −17 for La 5d. A shell may have gaps between its marks, so its centre is a mean and needn't be a level. Weight in a distant band can pull a mark far out, and the centre too.", "Densities of states are of both spins, and are converged to about 5%, except beside narrow peaks and in dips. Those at the Fermi level are averaged over about 0.1 eV, so beside a steep edge they take in its tail.", "The rest of the states lies in shells that aren't named, such as most elements' outer s, or in no orbital, as between the atoms. Most metals' empty p shells aren't projected on, so their neighbours' counts and shares take in part of that weight.", "The d shell of La is wide enough to take in part of the neighbours' states, so its weight in the filled states and at the Fermi level can be too high.", "The f shell of La is empty in the free atom, so its count is mixed in from other states, and its weight in the filled states and at the Fermi level depends much on the projection.", "These states are calculated without spin–orbit coupling, which would split Au 5d."], "structure": {"cell": {"a": 8.058, "c": 4.02}, "sites": [["La", "4g", 0.1723, 0.6723, 0], ["Ag", "2b", 0, 0, 0.5], ["Au", "4h", 0.3715, 0.8715, 0.5]], "relaxed_in": "r²SCAN", "starting_structure": "a calculated one from the Open Quantum Materials Database"}, "values": {"filled_shells": {"La 5d": {"electrons_per_atom": 2.3, "centre_eV": -2.42, "lower_mark_eV": -5.7, "upper_mark_eV": -0.2}, "La 4f": {"electrons_per_atom": 0.2, "centre_eV": -2.43, "lower_mark_eV": -5.5, "upper_mark_eV": -0.1}, "Ag 4d": {"electrons_per_atom": 9.8, "centre_eV": -4.5, "lower_mark_eV": -5.3, "upper_mark_eV": -3.9}, "Au 5d": {"electrons_per_atom": 9.5, "centre_eV": -5.18, "lower_mark_eV": -5.9, "upper_mark_eV": -4.3}}, "states_at_the_fermi_level_per_eV_per_atom": 0.84, "mean_states_per_eV_per_atom_in_ranges_from_the_fermi_level": {"−1.5 to 0 eV": 0.44, "−0.3 to 0 eV": 0.73, "0 to 0.3 eV": 0.79, "0 to 1.5 eV": 0.93}, "shares_at_the_fermi_level_percent": {"La 5d": 61, "La 4f": 7, "Au 5d": 3, "Ag 4d": 1, "the rest": 28}, "states_at_the_fermi_level_per_eV_per_atom_of_its_element": {"La 5d": 1.28, "La 4f": 0.15, "Ag 4d": 0.045, "Au 5d": 0.06}}, "ground_state": {"method": "r²SCAN", "program": "our DFT code", "energy_above_hull_meV_per_atom": 25, "magnetic_order": "none"}, "notes_on_the_results": {"notes": ["Within 1.5 eV of the Fermi level the density of states, per eV and atom and averaged over about 0.1 eV, is highest (1.43) at +1.20 eV. It stays above half of that from −0.18 to +1.38 eV. Within 1.5 eV of the Fermi level it is lowest (0.15) at −1.25 eV."]}, "run_times": {"this_property": ["Our DFT code, r²SCAN single point with density of states (10 atoms, 225 k-points, 1,024-point k-mesh for the density of states): 23 s on 16 vCPUs (AMD EPYC)."]}}